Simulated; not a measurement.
{"formula": "Ca2CrAl3", "space_group": "P6_3/mmc", "property": "magnetic ground state among collinear orders", "method": {"name": "r²SCAN", "program": "dft", "known_error": "On metals of V to Ni other than oxides and halides in our tests, it told rightly whether a magnet has a net moment or is an antiferromagnet in 82 of 96, made strong magnets' net moments 14% too large on average, and gave moments to 13 of 22 that have no magnetic order. Its competing phases and elements may have used any of our builds. Put on one zero, their energies agreed within 0.13 meV per atom in nine of ten, but about one magnetic run in fifty ended in another state."}, "notes": ["The moments are spins alone, and a site's is that within a sphere whose radius is about 0.4 of its atom's shortest bond.", "r²SCAN puts the magnetic metals Cr, Fe and Co too low in energy beside many of their compounds, so one that has been made can seem unstable, most of all where that element is among its competing phases.", "Plain r²SCAN's moments in the antiferromagnetic metals that we tested were about right where the measured ones are large, but 1 to 2 μB too high where those are about 2 μB or less. Plain r²SCAN also gives moments, small or large, to many metals that have no magnetic order."], "caution": "Some of these results are doubtful; see the notes after them.", "structure": {"cell": {"a": 5.701, "c": 9.128}, "sites": [["Ca", "4f", "1/3", "2/3", 0.0605], ["Cr", "2a", 0, 0, 0], ["Al", "6h", 0.8357, 0.6714, 0.25]], "relaxed_in": "r²SCAN", "starting_structure": "a calculated one from the Alexandria database"}, "values": {"magnetic_order": "antiferromagnetic", "kind_of_order_is_decided_in_this_method": true, "net_moment_μB_per_formula_unit": 0.0, "site_moments_μB": {"Cr": [3.63, -3.63]}, "list_of_orders": [{"order": "the ground state's order (spins opposed in all of the Cr–Cr pairs at 4.54 Å and 2/3 at 5.71 Å)", "energy_meV_per_magnetic_atom": -77}, {"order": "spins opposed in half of the Cr–Cr pairs at 4.54 Å and 2/3 at 5.71 Å", "energy_meV_per_magnetic_atom": -48}, {"order": "spins opposed in none of the Cr–Cr pairs at 4.54 Å and 2/3 at 5.71 Å", "energy_meV_per_magnetic_atom": -25}, {"order": "spins opposed in half of the Cr–Cr pairs at 4.54 Å and none at 5.71 Å", "energy_meV_per_magnetic_atom": -15.5}, {"order": "parallel spins", "energy_meV_per_magnetic_atom": 0}]}, "ground_state": {"method": "r²SCAN", "program": "dft", "energy_above_hull_meV_per_atom": 15}, "notes_on_the_results": {"notes": ["By their coarse meshes of k-points, the list's energies can be several meV off.", "Spins are opposed in all of the Cr–Cr pairs at 4.56 Å and in 2/3 at 5.70 Å. The spins form alternating (102) layers, 3.4 Å apart.", "This is the lowest state found from six collinear starts. The list's distances and energies, per Cr, are from rougher runs with fewer k-points, on the structure relaxed from parallel spins. With the two compared states relaxed and with the full k-points, this state lies 89 meV per Cr below parallel spins. The list leaves out further states, from −11.1 up.", "By our own fit to the orders' energies, the couplings compete. So a non-collinear order, which this search leaves out, is likely to be lower.", "In its magnetic order, a distortion strains the crystal by up to 0.6%, which is averaged out in the structure that is given."]}}